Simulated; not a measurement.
{"formula": "Ni3InAs", "space_group": "Pmmn", "property": "plasma frequency and Fermi velocity", "method": {"name": "r²SCAN", "program": "The DFT code and BoltzTraP2 26.3.1", "known_error": "In our tests on 28 metals, its plasma frequencies missed the measured ones by 13% in the median and were mostly too high, most of all in the magnets Fe and FeSn, at 1.7 and 2.6 times the measured."}, "notes": ["BoltzTraP2 interpolated the bands from 1690 irreducible k-points. The sums over the Fermi surface are at 300 K, without spin–orbit coupling. The plasma frequency is Drude's, unscreened. All electrons are taken to have one mean free path λ, which isn't calculated. Correlations that make electrons heavier are left out."], "caution": "The crystal's structure or ground state is in some doubt; see the notes after the results.", "structure": {"origin_choice": 2, "cell": {"a": 3.765, "b": 5.019, "c": 7.248}, "sites": [["Ni", "2a", 0.25, 0.25, 0.0771], ["Ni", "4e", 0.25, 0.5003, 0.765], ["In", "2a", 0.25, 0.25, 0.4441], ["As", "2b", 0.25, 0.75, 0.122]], "relaxed_in": "r²SCAN", "starting_structure": "a calculated one from the Open Quantum Materials Database"}, "values": {"plasma_frequency_eV": 4.22, "rms_fermi_velocity_1e5_m_per_s": 4.35, "resistivity_times_mean_free_path_1e-16_ohm_m2": 12.8, "lowest_plasma_frequency_eV": 2.79, "highest_plasma_frequency_eV": 5.5, "resistivity_times_mean_free_path_along_best_axis_1e-16_ohm_m2": 8.07, "resistivity_times_mean_free_path_along_worst_axis_1e-16_ohm_m2": 24.8}, "ground_state": {"method": "r²SCAN", "program": "dft", "energy_above_hull_meV_per_atom": 25, "magnetic_order": "none"}, "notes_on_the_results": {"notes": ["The plasma frequency is 5.50 eV along a, 3.92 along b and 2.79 along c, with a root mean square of 4.22. On their own k-mesh, these sums have 0.49 states per eV and atom at the Fermi level.", "The resistivity times λ is 8.07 × 10⁻¹⁶ Ω m² along a, 14.2 along b and 24.8 along c, with a harmonic mean of 12.8.", "The remaining notes are on the crystal's structure and ground state.", "Another structure of this formula, one from OQMD in space group P2_1/m, lies 7 meV per atom below the crystal."]}, "run_times": {"this_property": ["r²SCAN single point with band energies (10 atoms, 320 k-points, bands at 105 k-points): 23 s on 4 vCPUs (AMD EPYC).", "r²SCAN single point with band energies, 7 runs (10 atoms, 320 k-points): from 8 s (bands at 264 k-points) to 23 s (bands at 320 k-points) on 16 vCPUs, summing to 1.9 min.", "BoltzTraP2, band interpolation and Boltzmann transport, 4 runs (10 atoms, 8 bands): from 5 s (105 irreducible k-points) to 22 s (1,690 irreducible k-points) on 4 vCPUs (AMD EPYC), summing to 41 s.", "Together these used 34 vCPU-minutes."]}}